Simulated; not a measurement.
{"formula": "Pd6SnBi", "space_group": "P4/mmm", "property": "electric field gradients and quadrupole couplings", "method": {"name": "r²SCAN", "program": "our DFT code", "known_error": "In our tests on 74 crystals, 83 quadrupole couplings of various elements lay typically 10% from the measured ones, and within 25% four times in five, though small ones can be far off."}, "notes": ["The gradients are for atoms at rest. Vzz is the tensor's principal value of largest size. A coupling is the size of eQVzz/h, for the isotope's tabulated quadrupole moment Q (Stone, IAEA, INDC(NDS)-0833, 2021, and for Bi arXiv:2503.19488). A site's number counts its element's sites in the structure's order. The gradients are calculated with harder PAW data than usual, which can change the gradients at elements other than Bi by about a tenth.", "Spin–orbit coupling is left out, which can move the gradients at and beside Sn and Bi. In our tests it moved some heavy elements' by next to nothing, and Bi's in Bi₂Se₃ by over half."], "caution": "Some of these results are doubtful; see the notes after them.", "values": {"sites": {"Pd1": {"Vzz_1e21_V_per_m2": -7.12, "asymmetry": 0.0, "isotope": "105Pd", "quadrupole_coupling_size_MHz": 114, "highest_NQR_line_MHz": 34.1}, "Pd2": {"Vzz_1e21_V_per_m2": -8.52, "asymmetry": 0.0, "isotope": "105Pd", "quadrupole_coupling_size_MHz": 136, "highest_NQR_line_MHz": 40.8}, "Pd3": {"Vzz_1e21_V_per_m2": -8.17, "asymmetry": 0.01, "isotope": "105Pd", "quadrupole_coupling_size_MHz": 130, "highest_NQR_line_MHz": 39.1}, "Sn": {"Vzz_1e21_V_per_m2": -2.1, "asymmetry": 0.0}, "Bi": {"Vzz_1e21_V_per_m2": 9.43, "asymmetry": 0.0, "Vzz_axis": "along c", "isotope": "209Bi", "quadrupole_coupling_size_MHz": 96.2, "highest_NQR_line_MHz": 16.0}}}, "structure": {"cell": {"a": 4.058, "c": 8.083}, "sites": [["Pd", "1a", 0, 0, 0], ["Pd", "1b", 0, 0, 0.5], ["Pd", "4i", 0, 0.5, 0.241], ["Sn", "1c", 0.5, 0.5, 0], ["Bi", "1d", 0.5, 0.5, 0.5]], "relaxed_in": "r²SCAN", "starting_structure": "a calculated one, made by putting other elements into a structure from the Materials Project or the Crystallography Open Database and relaxing it with the learned potential PET-OMat"}, "ground_state": {"method": "r²SCAN", "program": "our DFT code", "energy_above_hull_meV_per_atom": 10, "magnetic_order": "none"}, "notes_on_the_results": {"notes": ["By Löwdin's projections, Bi's p orbital along the axis of Vzz holds 0.98 electrons, and the two across it 1.02 each on average. These counts move charge from anions to cations, so they compare only between sites with like neighbours, and to about 0.03 electron. In our tests an imbalance of under 0.2 electron followed the gradient poorly.", "The gradient at Pd1, Pd2 and Pd3 is what is left of large parts that cancel. In our repeats of gradients over 0.3 × 10²¹ V/m² that passed our other checks, our DFT code's and VASP's sizes differed by over a quarter at 3 of 36 sites of Pd and 12 of 55 of Pt.", "At Pd1, Pd2, Pd3 and Sn, a coarser mesh of k-points may change the gradient by up to a quarter, or by 0.04 × 10²¹ V/m² where it is small."]}, "run_times": {"this_property": ["Our DFT code, r²SCAN single point with electric field gradients (8 atoms, 2,744 k-points, 800 eV cutoff): 30 s on 16 vCPUs (AMD EPYC).", "Our DFT code, r²SCAN single point with electric field gradients (8 atoms, 1,440 k-points, 800 eV cutoff): 58 s on 4 vCPUs (AMD EPYC).", "Our DFT code, r²SCAN single point (8 atoms, 648 k-points): 23 s on 4 vCPUs (AMD EPYC).", "Together these used 13 vCPU-minutes."]}}